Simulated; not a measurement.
{"material": "amorphous Ti₅₄Si₄₆ oxide", "family": "optical oxide films and glasses", "design": {"base": "Ti", "second": "Si", "second_percent": 46, "third": null, "third_percent": 0, "fourth": null, "fourth_percent": 0}, "nominal_atomic_percent": {"O": 66.67, "Si": 15.33, "Ti": 18.0}, "method": "One cell of this glass, which learned potentials quenched from the melt and DFT then relaxed. One cell's values scatter about the glass's. Springs kept the hot anions from pairing. So fast a quench leaves more disorder than a real glass has, and the composition may really crystallise or unmix. VASP then calculated the cells in r²SCAN+rVV10 at one k-point, without spin. A cell counts as relaxed if no force is over 0.15 eV/Å. A learned potential proposes how the ions follow a strain or a field, and directions in which it slides are pinned. That can leave one cell's modulus a fifth too high. The moduli are Voigt's averages, an upper bound. Neighbours are counted within 1.32 times the cation's usual distance to its three nearest anions, and their means are over the cations. The mean bond length averages each kind of bond's median. The formation energy is from the elements' crystals and molecules, whose runs had their own cutoff and k-meshes, with no correction. The electrons' responses are plain r²SCAN's. The spectrum is of independent electrons on a finer mesh, with the empty bands raised by HSE06's shift. Tauc's line is fitted where α is 30,000 to 200,000 per cm, and no gap is given where it ends well below the cells' lowest transitions. The index is at 633 nm, from ε∞ in a finite field, with that spectrum's dispersion.", "check_against_measurements": {"summary": "Against measurements on dense films and bulk glasses of oxides and oxynitrides, this method's mean error, and its root-mean-square error in a change, were: density 1% low and 5% (45 cases); Young's modulus 18% low and 21% (29 cases); index 1% high and 3% (34 cases); dielectric constant κ 3% low and 37% (76 cases); Tauc gap 13% low and 23% (31 cases, and 1 with no value). Over amorphous materials of all sorts, they were 1% high and 2% for 50 bond lengths, and 1% high and 13% for 53 coordination numbers. No formation energy or thermal conductivity was compared.", "properties": {"density": {"bar": "met", "least_change_taken_as_resolved": "12%"}, "Young's modulus": {"bar": "missed, with an error in a change of 21% (23% among films), against a bar of 11% and 64% for predicting no change", "least_change_taken_as_resolved": "26%"}, "refractive index": {"bar": "missed, with an error in a change of 4.1% among films, against a bar of 3.5% and 19% for predicting no change", "least_change_taken_as_resolved": "7%"}, "dielectric constant κ": {"bar": "missed, with an error in a change of 37% (45% among films), against a bar of 15% and 90% for predicting no change", "least_change_taken_as_resolved": "57%"}, "Tauc gap": {"bar": "missed, with an error in a change of 23%, against a bar of 9% and 39% for predicting no change", "least_change_taken_as_resolved": "26%"}, "mean bond length": {"bar": "missed, with an error in a change of 2.7% among films, against a bar of 2% and 22% for predicting no change", "least_change_taken_as_resolved": "4%"}, "mean coordination number": {"bar": "missed, with an error in a change of 13% (15% among films), against a bar of 10% and 69% for predicting no change", "least_change_taken_as_resolved": "17%"}}}, "atoms_in_the_cell": {"O": 66, "Si": 15, "Ti": 18}, "density_g_per_cm3": 2.743, "youngs_modulus_gpa": 57.031, "mean_coordination": 4.545, "mean_bond_length_angstrom": 1.762, "formation_energy_ev_per_atom": -3.111, "static_dielectric_constant": 9.617, "refractive_index": 1.827, "tauc_gap_ev": 4.323, "bulk_modulus_gpa": 48.772, "shear_modulus_gpa": 21.849, "electronic_dielectric_constant": 3.208, "hse06_gap_between_levels_at_gamma_ev": 4.334, "failures": [], "structure_from_the_learned_potential": {"cubic_cell_side_angstrom": 11.183, "positions_angstrom": {"O": [[0.95, 0.002, 5.938], [10.041, 1.905, 8.791], [5.487, 1.333, 3.761], [9.238, 6.896, 2.689], [5.674, 5.024, 8.37], [5.945, 10.74, 2.011], [7.048, 10.044, 6.496], [2.894, 10.33, 7.95], [7.494, 8.464, 9.132], [2.838, 8.061, 4.777], [3.806, 0.862, 5.76], [1.768, 8.8, 0.276], [10.414, 6.735, 7.392], [7.699, 7.89, 4.945], [4.14, 4.271, 10.719], [1.701, 3.763, 0.606], [0.291, 4.043, 7.902], [10.286, 0.747, 4.033], [9.43, 0.074, 6.358], [0.941, 10.399, 9.93], [5.382, 6.106, 5.902], [9.092, 3.265, 4.62], [6.607, 5.553, 3.532], [10.894, 2.264, 0.014], [8.115, 1.054, 2.745], [1.397, 7.465, 2.61], [8.283, 10.84, 8.672], [6.891, 4.056, 5.681], [3.745, 8.386, 2.076], [10.885, 2.184, 6.279], [10.885, 9.866, 1.963], [11.134, 2.863, 2.537], [10.499, 4.769, 0.889], [5.232, 7.622, 8.048], [7.67, 10.245, 3.965], [2.235, 1.934, 8.055], [2.794, 6.421, 0.568], [9.833, 11.119, 10.778], [6.278, 2.108, 1.325], [8.974, 3.758, 7.209], [2.218, 5.026, 3.836], [5.388, 9.115, 4.651], [8.423, 9.866, 1.376], [10.715, 7.706, 0.825], [6.616, 8.119, 2.145], [11.16, 7.159, 4.664], [8.516, 3.39, 1.854], [7.574, 6.51, 7.44], [0.661, 5.893, 10.015], [2.99, 2.305, 3.648], [7.005, 4.216, 11.05], [9.007, 5.719, 5.324], [5.64, 6.773, 10.673], [2.704, 3.521, 5.918], [1.707, 6.018, 6.414], [8.284, 1.969, 10.775], [9.888, 9.101, 4.093], [4.634, 4.141, 4.266], [6.567, 9.563, 10.984], [1.659, 7.884, 8.543], [8.993, 6.102, 9.858], [9.814, 8.725, 9.983], [4.042, 9.121, 10.087], [3.351, 10.86, 3.514], [2.558, 4.992, 8.737], [9.231, 8.782, 7.062]], "Si": [[5.852, 4.966, 4.842], [7.52, 2.93, 0.659], [0.193, 3.406, 1.041], [3.919, 1.056, 4.151], [8.488, 4.242, 5.751], [10.717, 0.706, 5.629], [3.073, 3.761, 4.364], [8.505, 10.248, 7.185], [6.91, 9.354, 5.05], [6.828, 9.541, 1.407], [9.776, 1.509, 10.34], [5.938, 6.316, 7.417], [2.433, 7.774, 1.349], [6.464, 1.016, 2.512], [10.314, 2.945, 7.593]], "Ti": [[1.763, 6.605, 4.696], [2.453, 0.491, 6.913], [9.442, 2.453, 3.11], [8.384, 9.859, 10.211], [2.085, 3.653, 7.579], [10.78, 8.047, 2.722], [2.473, 4.986, 10.722], [5.658, 5.028, 10.194], [0.978, 6.32, 8.094], [8.792, 7.32, 8.523], [2.356, 9.348, 9.412], [9.29, 10.507, 3.083], [3.845, 9.129, 3.731], [10.377, 6.185, 11.022], [7.575, 7.028, 3.239], [9.647, 7.377, 5.701], [5.584, 8.294, 9.733], [11.135, 9.552, 0.029]]}}, "structure_relaxed_by_dft": {"cubic_cell_side_angstrom": 11.229, "positions_angstrom": {"O": [[0.957, 11.215, 5.956], [10.083, 1.928, 8.841], [5.519, 1.317, 3.789], [9.272, 6.918, 2.724], [5.691, 5.076, 8.406], [6.0, 10.791, 2.006], [7.081, 10.082, 6.497], [2.89, 10.341, 7.982], [7.53, 8.511, 9.151], [2.82, 8.117, 4.785], [3.811, 0.868, 5.806], [1.745, 8.824, 0.283], [10.464, 6.789, 7.428], [7.732, 7.922, 4.957], [4.151, 4.314, 10.734], [1.686, 3.796, 0.558], [0.301, 4.051, 7.94], [10.339, 0.751, 4.049], [9.477, 0.065, 6.368], [0.923, 10.411, 9.961], [5.434, 6.155, 5.935], [9.171, 3.305, 4.637], [6.617, 5.589, 3.561], [10.923, 2.25, 0.038], [8.169, 1.051, 2.762], [1.379, 7.477, 2.604], [8.316, 10.881, 8.682], [6.953, 4.093, 5.705], [3.734, 8.426, 2.085], [10.939, 2.173, 6.323], [10.922, 9.887, 1.977], [11.191, 2.892, 2.54], [10.521, 4.776, 0.857], [5.273, 7.685, 8.074], [7.719, 10.28, 3.974], [2.232, 1.9, 8.11], [2.797, 6.458, 0.545], [9.849, 11.161, 10.801], [6.319, 2.126, 1.361], [9.034, 3.775, 7.228], [2.256, 5.059, 3.864], [5.42, 9.136, 4.634], [8.473, 9.898, 1.406], [10.728, 7.734, 0.823], [6.65, 8.156, 2.163], [11.202, 7.175, 4.662], [8.561, 3.395, 1.874], [7.618, 6.544, 7.478], [0.652, 5.912, 10.037], [3.022, 2.322, 3.699], [7.024, 4.23, 11.109], [9.052, 5.767, 5.364], [5.674, 6.81, 10.687], [2.647, 3.549, 5.96], [1.705, 6.094, 6.433], [8.316, 1.988, 10.831], [9.936, 9.121, 4.118], [4.657, 4.142, 4.388], [6.622, 9.581, 11.038], [1.673, 7.898, 8.611], [9.032, 6.162, 9.904], [9.85, 8.774, 10.006], [4.049, 9.138, 10.143], [3.373, 10.904, 3.55], [2.553, 5.008, 8.757], [9.268, 8.821, 7.085]], "Si": [[5.89, 4.996, 4.888], [7.553, 2.946, 0.677], [0.187, 3.422, 1.03], [3.945, 1.056, 4.192], [8.55, 4.274, 5.771], [10.768, 0.703, 5.646], [3.088, 3.783, 4.418], [8.539, 10.291, 7.19], [6.938, 9.391, 5.047], [6.876, 9.576, 1.421], [9.804, 1.516, 10.387], [5.978, 6.369, 7.456], [2.426, 7.8, 1.352], [6.509, 1.017, 2.538], [10.364, 2.952, 7.628]], "Ti": [[1.765, 6.641, 4.711], [2.451, 0.468, 6.953], [9.501, 2.473, 3.127], [8.408, 9.898, 10.215], [2.095, 3.621, 7.644], [10.802, 8.051, 2.74], [2.481, 5.025, 10.735], [5.686, 5.056, 10.232], [0.967, 6.348, 8.115], [8.842, 7.356, 8.55], [2.358, 9.372, 9.46], [9.342, 10.543, 3.089], [3.849, 9.165, 3.743], [10.424, 6.211, 11.056], [7.598, 7.058, 3.263], [9.687, 7.436, 5.696], [5.606, 8.34, 9.764], [11.16, 9.58, 0.025]]}}, "run_times": ["melt and quench on the learned potential PET-MAD-S 1.6 (with VASP's single points, to correct its pressure), 6 runs (99 to 102 atoms): 6,993 to 8,351 s each on 4 vCPUs (AMD EPYC).", "r²SCAN+rVV10 relaxation in VASP, 6 runs (99 to 102 atoms): 423 to 2,712 s each on 16 vCPUs (AMD EPYC, Intel Xeon).", "r²SCAN response to a field in VASP, 4 runs (99 to 102 atoms): 968 to 2,473 s each on 16 vCPUs (AMD EPYC, Intel Xeon).", "r²SCAN response to a field in VASP (again, by damped steps, as the Born charges had missed their sum rule) (99 atoms): 2,591 s on 16 vCPUs (AMD EPYC).", "r²SCAN+rVV10 force constants in VASP, 4 runs (99 to 102 atoms): 615 to 2,244 s each on 16 vCPUs (AMD EPYC, Intel Xeon).", "r²SCAN+rVV10 elastic constants in VASP, with no result: 1,376 s on 16 vCPUs (AMD EPYC).", "HSE06 levels in VASP, 4 runs (99 to 102 atoms): 164 to 262 s each on 16 vCPUs (AMD EPYC, Intel Xeon).", "r²SCAN optical spectrum in VASP, 4 runs (99 to 102 atoms): 568 to 1,142 s each on 16 vCPUs (AMD EPYC, Intel Xeon).", "r²SCAN+rVV10 elastic constants in VASP, 5 runs (99 to 102 atoms): 945 to 2,068 s each on 16 vCPUs (AMD EPYC, Intel Xeon)."]}